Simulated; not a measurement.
{"formula": "Rb2B10O14(OH)4·H2O", "space_group": "P-1", "property": "Bader charges", "method": {"name": "r²SCAN, with Bader's analysis of the density", "program": "our DFT code", "known_error": "In our tests on over 100 crystals, our DFT code's and VASP's mean charges of an element differed by 0.01 e in the median, and by about 0.3 e at most, in perchlorates, where our DFT code's match a calculation with all the electrons."}, "notes": ["Sites are numbered by element in the order of the structure's list, and are given only where an element's atoms differ by 0.05 e or more.", "A Bader charge is not an oxidation state: in a salt it's usually smaller, and in an alloy it also counts how the atoms share the space.", "Our own script averages the atoms' charges, and gives any maximum of the density on a bond between two like atoms of a non-metal or metalloid to those atoms.", "The remaining notes are on the crystal's structure and ground state.", "The gap in r²SCAN is typically 20 to 30% too narrow, by our tests."], "caution": "The crystal's structure or ground state is in some doubt; see the notes after the results.", "structure": {"cell": {"a": 7.607, "b": 9.252, "c": 12.003, "alpha": 99.04, "beta": 106.35, "gamma": 91.24}, "sites": [["Rb", "2i", 0.0135, 0.4514, 0.2431], ["Rb", "2i", 0.4113, 0.2302, 0.7103], ["H", "2i", 0.0616, 0.8107, 0.5951], ["H", "2i", 0.0966, 0.9424, 0.7826], ["H", "2i", 0.1302, 0.3808, 0.5021], ["H", "2i", 0.2356, 0.1113, 0.1298], ["H", "2i", 0.2375, 0.8215, 0.7809], ["H", "2i", 0.3608, 0.9175, 0.0262], ["B", "2i", 0.0793, 0.8357, 0.4354], ["B", "2i", 0.0822, 0.1455, 0.972], ["B", "2i", 0.0962, 0.8361, 0.2329], ["B", "2i", 0.1331, 0.6707, 0.0588], ["B", "2i", 0.2732, 0.0191, 0.4025], ["B", "2i", 0.318, 0.554, 0.5606], ["B", "2i", 0.3229, 0.454, 0.0578], ["B", "2i", 0.4563, 0.2479, 0.4006], ["B", "2i", 0.4925, 0.7454, 0.9717], ["B", "2i", 0.4985, 0.6454, 0.7672], ["O", "2i", 0.0065, 0.7411, 0.9814], ["O", "2i", 0.0163, 0.7838, 0.3182], ["O", "2i", 0.0158, 0.7665, 0.51], ["O", "2i", 0.0495, 0.1053, 0.8546], ["O", "2i", 0.1179, 0.8503, 0.7369], ["O", "2i", 0.1749, 0.7122, 0.176], ["O", "2i", 0.2012, 0.9585, 0.4801], ["O", "2i", 0.2001, 0.4531, 0.4769], ["O", "2i", 0.2092, 0.0744, 0.0459], ["O", "2i", 0.2054, 0.5523, 0.006], ["O", "2i", 0.2411, 0.9539, 0.2894], ["O", "2i", 0.3464, 0.556, 0.6779], ["O", "2i", 0.3729, 0.4543, 0.1745], ["O", "2i", 0.3833, 0.1459, 0.4503], ["O", "2i", 0.3828, 0.3528, 0.9812], ["O", "2i", 0.4041, 0.2558, 0.2844], ["O", "2i", 0.4093, 0.6552, 0.5194], ["O", "2i", 0.4236, 0.7369, 0.8536], ["O", "2i", 0.444, 0.8436, 0.0532]], "relaxed_in": "r²SCAN", "starting_structure": "a calculated one from the Materials Project"}, "values": {"mean_charges_e": {"Rb": 0.91, "H": 0.64, "B": 2.43, "O": -1.58}, "charges_of_unlike_sites_e": {"O1": -1.64, "O2": -1.63, "O3": -1.48, "O4": -1.61, "O5": -1.29, "O6": -1.63, "O7": -1.64, "O8": -1.48, "O9": -1.44, "O10": -1.64, "O11": -1.63, "O12": -1.64, "O13": -1.63, "O14": -1.64, "O15": -1.64, "O16": -1.63, "O17": -1.64, "O18": -1.62, "O19": -1.46}, "mean_basin_volumes_Å3": {"Rb": 27.1, "H": 1.8, "B": 1.4, "O": 16.6}}, "ground_state": {"method": "r²SCAN", "program": "our DFT code", "energy_above_hull_meV_per_atom": 0, "magnetic_order": "none"}, "notes_on_the_results": {"notes": ["The remaining notes are on the crystal's structure and ground state.", "The crystal's relaxation moved far from the starting structure."]}, "run_times": {"this_property": ["Our DFT code, r²SCAN single point with Bader charges, stopped by an error (74 atoms, 60 k-points): 3.0 min on 16 vCPUs (AMD EPYC).", "Our DFT code, r²SCAN single point with Bader charges (74 atoms, 60 k-points): 2.8 min on 32 vCPUs (AMD EPYC).", "Together these used 2.3 vCPU-hours."]}}